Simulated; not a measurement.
{"material": "amorphous SiO₂/largely crystalline HfO₂ with an oxide layer of 75% Sm and 25% Ta", "family": "dipole layers between amorphous silica and largely crystalline hafnia", "design": {"dopant": "Sm", "codopant": "Ta", "share": 25}, "added_cations_1e14_per_cm2": {"Sm": 5.44, "Ta": 1.81}, "method": "Learned potentials made this structure. NEP89 quenched the two films, and PET-MAD relaxed them, and then, with every mass set to 25 u, melted the middle of the stack at 5000 K, held it at 3200 K for 4.5 ps, cooled it to 1400 K in 9 ps and then to 100 K, and relaxed it. r²SCAN in our DFT code at 500 eV (PAW, Γ point, dipole correction) then relaxed it for up to 12 steps, towards 0.12 eV/Å. Atoms tagged 0 stayed where the potentials put them, and those tagged 2 moved as one body. The undoped stacks' and crystalline oxides' values were calculated beforehand in our DFT code, with the same PAW files. A threshold shift is the vacuum step of a blank, which is the same stack with a layer of HfO₂, less this stack's. The learned potential is poor for open 4f shells, so it melted Y in place of Sm, and only the DFT relaxation tells the two apart. There Sm is trivalent, with its 4f electrons held in the core, so their levels are left out of the gap.", "check_against_measurements": "This method missed its check: for six elements, differences between mean shifts were 0.32 V off, where 0.25 was allowed and predicting no change gives 0.44. That supports a large change's direction, and not its size. The other quantities are unchecked. No measured shift was compared for Sm.", "limits": "There is no silicon channel, gate metal or fixed charge, and the layer was put at the interface by hand. The potentials have no explicit long-range electrostatics. PET-MAD's energies favour large dipoles more than r²SCAN's do, so it probably exaggerates differences between layers. The slab's free faces can set its gap. The melt's height is fixed by an assumed volume for each oxide, which the added thickness mostly repeats.", "note": "This is one small glass. Its step scatters from glass to glass by 0.6 to 1.2 V, depending on the layer, so only the mean of many is a prediction. A state's shares are as our DFT code divides it among the atoms, and another division would give other shares.", "caution": "Some of these results are doubtful; see the notes after them.", "zero_of_the_shifts": "The blank only adds HfO₂ to HfO₂, which should shift nothing, yet its vacuum step lies 0.26 ± 0.05 V from that of the stack with no layer, for an unknown cause. So the zero of these shifts is unsure by about that much, and those from the blank were mostly more negative than the measured ones.", "threshold_shift_of_all_cells_V": {"mean": -0.351, "standard_error": 0.07, "cells": 128, "mean_from_the_stack_with_no_layer": -0.087}, "r2SCAN": {"vacuum_step_hafnia_less_silica_eV": -1.504, "slab_gap_eV": 4.227, "highest_filled_state_shares": {"O": 0.96, "Si": 0.0, "Hf": 0.03, "Sm": 0.0, "Ta": 0.0}, "lowest_empty_state_shares": {"O": 0.37, "Si": 0.01, "Hf": 0.14, "Sm": 0.07, "Ta": 0.41}, "threshold_shift_V": 0.227, "largest_force_left_eV_per_angstrom": 0.241, "dopants": {"Sm": {"effective_coordination_number": 5.14, "oxygen_bond_angstrom": 2.311, "share_of_its_oxygens_on_Si": 0.46, "share_of_its_oxygens_on_Hf": 0.54}, "Ta": {"effective_coordination_number": 5.12, "oxygen_bond_angstrom": 1.941, "share_of_its_oxygens_on_Si": 0.27, "share_of_its_oxygens_on_Hf": 0.82}}, "Si_O_Si_bridges": 41, "oxygens_on_one_Si": 14, "O_O_bonds": 0}, "structure_from_the_learned_potentials": {"cell_angstrom": [10.5, 10.5, 30.0], "elements": "O O O O O O Si O Si Si Si O O O O O Si Si Si O O O O O O Si Si Si O O O Si O O O O Si O O O O Si O O O O Si Si O O Si Si O O Si O O O O O Si Si Si Si O O O Si O O O Si O O Hf O O Hf Hf Hf O O O Hf O O O O Hf O O O Hf O O Hf O O O O Hf O Hf O O Hf O O O O O O Hf Hf Hf O Hf Hf O O O Hf Hf O Hf O O O Hf O Hf O O O O O O O O Hf Hf O O Hf Sm Ta O O Sm O Sm O O O Sm O O O O O O Ta Sm O O Sm", "tags": "0100011001001011101011011001110111101000011011110111000011000001101010102222111211211221221221212221112212222111221111111222111212112121212222111111111111111111111111", "positions_angstrom": [[2.609, 7.785, 8.462], [6.782, 2.304, 12.207], [5.663, 5.964, 8.679], [4.306, 8.141, 6.514], [8.296, 1.01, 6.35], [1.494, 9.503, 10.138], [0.058, 1.534, 11.594], [8.242, 5.737, 7.674], [5.286, 4.387, 8.613], [0.9, 5.003, 14.274], [10.488, 8.053, 6.628], [6.395, 3.799, 7.603], [7.446, 5.667, 16.314], [2.153, 3.563, 5.894], [5.2, 3.717, 10.056], [4.114, 2.58, 12.023], [0.411, 5.879, 11.414], [8.825, 5.439, 6.188], [1.296, 8.138, 9.366], [3.838, 4.085, 7.951], [5.34, 0.598, 10.736], [5.863, 8.487, 14.049], [0.274, 1.742, 6.184], [8.235, 2.034, 9.976], [5.195, 0.557, 13.36], [6.728, 1.001, 6.681], [0.624, 3.317, 6.428], [5.353, 1.536, 12.071], [7.795, 6.872, 9.935], [3.976, 5.295, 11.782], [6.477, 1.127, 8.308], [6.031, 0.042, 9.405], [1.237, 5.385, 12.712], [7.567, 9.981, 9.714], [9.436, 2.57, 12.222], [6.797, 8.0, 7.698], [1.035, 3.608, 9.577], [1.538, 8.068, 6.11], [9.853, 0.628, 8.378], [2.889, 5.972, 6.438], [6.051, 10.086, 6.257], [4.709, 9.585, 13.933], [2.544, 3.798, 10.138], [4.785, 4.361, 5.534], [1.234, 8.065, 16.93], [0.163, 4.797, 10.262], [0.076, 8.545, 15.819], [3.894, 3.89, 11.057], [9.567, 6.902, 5.89], [1.171, 0.98, 12.569], [8.848, 0.534, 9.691], [7.967, 6.006, 11.269], [9.976, 4.324, 5.858], [4.895, 9.647, 8.578], [7.15, 6.618, 8.491], [6.222, 2.207, 5.697], [4.113, 6.913, 16.244], [1.139, 7.168, 10.75], [7.487, 4.775, 5.425], [0.604, 3.731, 7.982], [3.409, 4.463, 6.417], [5.507, 8.925, 7.26], [6.265, 3.812, 5.983], [8.063, 2.841, 11.371], [4.225, 10.042, 15.463], [0.049, 7.833, 8.28], [0.592, 2.206, 10.212], [2.859, 7.511, 6.878], [9.429, 6.355, 11.955], [9.984, 9.557, 6.279], [9.705, 0.206, 11.046], [9.77, 0.587, 6.771], [8.858, 3.546, 22.561], [1.865, 8.797, 22.568], [7.108, 10.211, 23.047], [3.608, 1.151, 24.575], [8.642, 3.114, 19.853], [4.892, 8.21, 17.662], [1.944, 1.243, 20.364], [5.36, 2.298, 24.149], [0.791, 1.307, 16.101], [1.056, 5.067, 17.724], [3.614, 8.842, 24.526], [10.351, 9.453, 19.117], [5.034, 4.399, 19.54], [1.862, 6.075, 22.759], [7.111, 6.402, 24.571], [10.447, 5.249, 20.924], [7.11, 4.961, 23.045], [1.861, 3.547, 22.564], [9.111, 0.674, 18.74], [5.363, 3.544, 22.562], [3.61, 10.21, 23.05], [5.661, 3.132, 16.733], [8.86, 8.795, 22.565], [5.524, 5.114, 16.356], [0.112, 6.402, 24.573], [5.359, 0.824, 22.761], [7.111, 1.152, 24.571], [3.332, 9.93, 20.921], [10.154, 4.217, 19.188], [8.068, 1.199, 15.91], [8.859, 2.299, 24.146], [3.612, 3.593, 24.52], [3.599, 6.34, 21.044], [1.862, 7.546, 24.151], [1.861, 0.825, 22.76], [0.11, 1.153, 24.573], [3.612, 6.4, 24.571], [0.658, 7.938, 20.205], [5.125, 8.345, 19.778], [3.862, 1.708, 20.07], [0.11, 10.212, 23.049], [3.611, 4.961, 23.045], [9.11, 6.801, 20.645], [5.953, 1.351, 18.617], [5.137, 10.491, 19.927], [1.601, 3.214, 16.741], [3.414, 4.584, 17.118], [9.085, 5.92, 18.854], [7.032, 0.228, 20.878], [5.361, 7.547, 24.147], [1.86, 2.298, 24.149], [0.11, 8.843, 24.524], [5.446, 6.208, 20.166], [10.0, 3.03, 17.374], [10.472, 0.236, 20.874], [8.86, 0.822, 22.758], [2.668, 7.963, 20.521], [5.359, 8.796, 22.562], [4.568, 2.876, 18.432], [7.254, 6.006, 20.95], [5.361, 6.073, 22.756], [4.2, 10.055, 18.088], [7.108, 8.844, 24.521], [9.948, 9.666, 16.977], [7.11, 3.595, 24.523], [2.992, 7.337, 18.566], [0.108, 3.594, 24.52], [0.11, 4.962, 23.046], [8.861, 7.547, 24.15], [8.861, 6.074, 22.759], [8.666, 8.411, 19.448], [8.651, 1.36, 20.595], [6.011, 0.675, 16.502], [2.349, 6.316, 16.975], [9.827, 4.913, 14.468], [6.949, 6.468, 12.402], [8.041, 7.368, 17.491], [0.822, 9.217, 14.597], [8.11, 6.088, 14.333], [7.886, 4.412, 11.039], [3.532, 8.877, 13.04], [3.069, 1.961, 17.268], [1.506, 9.42, 12.328], [1.582, 10.499, 18.819], [5.94, 6.509, 18.175], [1.646, 6.185, 15.181], [5.661, 5.291, 14.46], [6.596, 9.063, 17.112], [1.632, 3.673, 14.86], [9.562, 1.233, 16.916], [4.852, 6.713, 13.086], [9.295, 7.595, 15.597], [1.158, 2.805, 19.548], [2.403, 10.396, 16.672]]}, "structure_after_r2SCAN": {"cell_angstrom": [10.5, 10.5, 30.0], "elements": "O O O O O O Si O Si Si Si O O O O O Si Si Si O O O O O O Si Si Si O O O Si O O O O Si O O O O Si O O O O Si Si O O Si Si O O Si O O O O O Si Si Si Si O O O Si O O O Si O O Hf O O Hf Hf Hf O O O Hf O O O O Hf O O O Hf O O Hf O O O O Hf O Hf O O Hf O O O O O O Hf Hf Hf O Hf Hf O O O Hf Hf O Hf O O O Hf O Hf O O O O O O O O Hf Hf O O Hf Sm Ta O O Sm O Sm O O O Sm O O O O O O Ta Sm O O Sm", "tags": "0100011001001011101011011001110111101000011011110111000011000001101010102222111211211221221221212221112212222111221111111222111212112121212222111111111111111111111111", "positions_angstrom": [[2.609, 7.785, 8.462], [6.705, 2.354, 12.213], [5.663, 5.964, 8.679], [4.306, 8.141, 6.514], [8.296, 1.01, 6.35], [1.514, 9.621, 10.022], [-0.036, 1.615, 11.627], [8.242, 5.737, 7.674], [5.286, 4.387, 8.613], [0.594, 5.554, 14.4], [10.488, 8.053, 6.628], [6.395, 3.799, 7.603], [7.082, 6.114, 16.26], [2.153, 3.563, 5.894], [5.193, 3.683, 10.046], [4.068, 2.433, 11.975], [0.374, 6.042, 11.44], [8.825, 5.439, 6.188], [1.292, 8.218, 9.324], [3.838, 4.085, 7.951], [5.421, 0.49, 10.786], [5.812, 8.447, 14.062], [0.274, 1.742, 6.184], [8.167, 1.968, 10.018], [5.223, 0.557, 13.436], [6.728, 1.001, 6.681], [0.624, 3.317, 6.428], [5.357, 1.466, 12.087], [7.817, 6.908, 9.896], [3.674, 5.108, 11.658], [6.477, 1.127, 8.308], [6.066, 0.016, 9.395], [1.13, 5.859, 12.86], [7.601, 9.94, 9.673], [9.317, 2.579, 12.289], [6.797, 8.0, 7.698], [1.018, 3.59, 9.568], [1.538, 8.068, 6.11], [9.853, 0.628, 8.378], [2.889, 5.972, 6.438], [6.051, 10.086, 6.257], [4.684, 9.583, 13.99], [2.554, 3.423, 9.997], [4.785, 4.361, 5.534], [0.474, 8.381, 17.224], [0.394, 4.878, 10.347], [-0.233, 8.985, 15.807], [3.817, 3.7, 10.967], [9.567, 6.902, 5.89], [1.138, 1.131, 12.564], [8.859, 0.515, 9.696], [7.898, 5.975, 11.19], [9.976, 4.324, 5.858], [4.895, 9.647, 8.578], [7.15, 6.618, 8.491], [6.222, 2.207, 5.697], [3.723, 7.323, 16.215], [1.068, 7.339, 10.749], [7.487, 4.775, 5.425], [0.604, 3.731, 7.982], [3.409, 4.463, 6.417], [5.507, 8.925, 7.26], [6.265, 3.812, 5.983], [7.994, 2.843, 11.366], [4.097, 10.065, 15.474], [0.049, 7.833, 8.28], [0.351, 2.293, 10.217], [2.859, 7.511, 6.878], [9.328, 6.405, 11.86], [9.984, 9.557, 6.279], [9.705, 0.214, 11.083], [9.77, 0.587, 6.771], [8.547, 3.986, 22.48], [1.554, 9.237, 22.487], [6.797, 10.65, 22.965], [3.297, 1.591, 24.494], [8.402, 3.464, 19.869], [4.578, 8.769, 17.487], [1.61, 1.698, 20.254], [5.049, 2.738, 24.068], [0.494, 1.888, 16.082], [0.705, 5.552, 17.773], [3.302, 9.282, 24.445], [10.139, 9.808, 18.86], [4.807, 4.957, 19.553], [1.55, 6.515, 22.677], [6.8, 6.841, 24.489], [10.152, 5.708, 20.864], [6.798, 5.4, 22.964], [1.549, 3.987, 22.483], [8.873, 1.093, 18.602], [5.052, 3.984, 22.481], [3.298, 10.65, 22.968], [5.348, 3.684, 16.774], [8.548, 9.235, 22.483], [5.163, 5.623, 16.355], [-0.2, 6.841, 24.492], [5.047, 1.263, 22.68], [6.799, 1.592, 24.49], [3.006, 10.456, 20.846], [9.792, 4.682, 19.157], [7.742, 1.776, 15.79], [8.548, 2.738, 24.065], [3.3, 4.033, 24.439], [3.285, 6.887, 20.938], [1.551, 7.986, 24.069], [1.549, 1.265, 22.679], [-0.202, 1.593, 24.492], [3.301, 6.839, 24.49], [0.37, 8.39, 20.144], [4.756, 8.883, 19.668], [3.53, 2.214, 20.02], [-0.201, 10.652, 22.968], [3.299, 5.4, 22.963], [8.841, 7.308, 20.596], [5.674, 1.912, 18.634], [4.822, 11.0, 19.845], [1.317, 3.67, 16.892], [3.066, 5.098, 17.298], [8.721, 6.358, 18.846], [6.709, 0.6, 20.806], [5.05, 7.987, 24.065], [1.549, 2.738, 24.067], [-0.202, 9.283, 24.443], [5.156, 6.804, 20.104], [9.605, 3.559, 17.34], [10.215, 0.681, 20.782], [8.549, 1.262, 22.677], [2.359, 8.504, 20.443], [5.047, 9.235, 22.48], [4.27, 3.432, 18.485], [6.945, 6.609, 20.901], [5.05, 6.512, 22.675], [3.944, 10.622, 17.989], [6.796, 9.284, 24.44], [9.63, 10.232, 16.767], [6.799, 4.034, 24.441], [2.627, 8.015, 18.429], [-0.204, 4.034, 24.438], [-0.201, 5.402, 22.965], [8.55, 7.987, 24.068], [8.55, 6.514, 22.677], [8.426, 8.922, 19.398], [8.362, 1.66, 20.457], [5.641, 1.294, 16.429], [1.984, 6.792, 17.047], [9.525, 5.411, 14.456], [6.702, 6.377, 12.166], [7.758, 7.891, 17.395], [0.845, 9.594, 14.795], [7.699, 6.611, 14.238], [7.899, 4.39, 10.912], [3.505, 8.978, 13.013], [2.897, 2.444, 17.123], [1.421, 9.508, 12.272], [1.321, 10.947, 18.714], [5.594, 7.071, 18.087], [1.187, 6.836, 15.284], [5.241, 5.592, 14.442], [6.316, 9.624, 17.1], [1.387, 4.306, 15.051], [9.226, 1.781, 16.811], [4.519, 6.748, 12.785], [8.956, 8.183, 15.361], [0.951, 3.26, 19.27], [2.117, 10.878, 16.503]]}, "notes_on_the_results": {"known_limit": "Where our DFT code holds a lanthanide's 4f shell in the core, it uses pslibrary's PAW files with an added f projector. That projector was set by agreement with VASP, so a repeat in VASP isn't wholly independent. "}, "run_times": ["melt and quench of 2 cells with the learned potential PET-MAD, 64 runs (166 atoms): 3,091 to 5,809 s each on 4 vCPUs (AMD EPYC, Intel Xeon).", "r²SCAN relaxation in our DFT code, 128 runs (166 atoms): 147 to 1,119 s each on 16 vCPUs (AMD EPYC, Intel Xeon).", "HSE06 single point in our DFT code, 4 runs (166 atoms): 480 to 665 s each on 16 vCPUs (AMD EPYC)."]}